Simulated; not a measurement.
{"formula": "Ho", "space_group": "P6_3/mmc", "property": "the elastic constants, and the bulk, shear and Young's moduli", "method": {"name": "small strains, starting from the crystal as relaxed in RPBE", "program": "our DFT code", "run_in": "RPBE", "as_run": ["Our DFT code strained the relaxed crystal, in RPBE."], "in_general": "The cell is strained slightly along each independent direction, its atoms are relaxed, and the elastic constants are read from the stresses, in the ground state's own method and magnetic order. The moduli are Hill's means for a dense polycrystal at 0 K. They say how a perfect crystal gives at first, and nothing of when it yields or breaks. Our DFT code, VASP or ABINIT gives the forces and stresses, and our own scripts fit the constants to them. Outside our DFT code they also relax the atoms, and they correct VASP's stress for its cutoff.", "caveats": ["Our PAW files hold the 4f electrons of Ho in the core, as those of a trivalent ion, so its 4f moments and levels are left out unless a method treats that shell by name."]}, "notes": ["Our DFT code strained the relaxed crystal, in RPBE."], "structure": {"cell": {"a": 3.654, "c": 5.674}, "sites": [["Ho", "2c", "1/3", "2/3", 0.25]], "relaxed_in": "RPBE", "starting_structure": "a measured one from the Crystallography Open Database"}, "values": {"bulk_modulus_in_GPa": 40, "shear_modulus_in_GPa": 28, "Young's_modulus_in_GPa": 67}, "notes_on_the_results": {"notes": ["Elastic constants in GPa (atoms relaxed under strains of about 2%, x along a and y in the plane of a and b): C₁₁ = 77.4, C₁₂ = 23.3, C₁₃ = 19.9, C₃₃ = 81.3, C₄₄ = 26.6.", "A polycrystal, by Hill's mean: bulk modulus 40.3 GPa, shear modulus 27.5 GPa, Young's modulus 67.3 GPa, Poisson's ratio 0.22."]}, "run_times": {"this_calculation": ["Our DFT code, RPBE relaxation in a fixed cell for the elastic constants, 2 runs (2 atoms, 7,260 k-points, 1 step): 4 s each on 4 vCPUs (AMD EPYC).", "Our DFT code, RPBE relaxation in a fixed cell for the elastic constants, 2 runs (2 atoms, 7,260 k-points, 3 steps): 14 to 22 s each on 16 vCPUs (AMD EPYC).", "Together these used 10 vCPU-minutes."]}}